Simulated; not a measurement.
{"formula": "La6GeSe4", "space_group": "Cmcm", "property": "orbital make-up of the electronic states", "method": {"name": "r²SCAN+rVV10, with Löwdin's projections of the states", "program": "our DFT code", "known_error": "In our tests on 61 crystals, our DFT code and VASP agreed within 0.05 eV on a centre and 1 point on a share nine times in ten, but another choice of orbitals often changes a share by 10 to 60% of itself, and typically moves a centre by 0.1 eV, or by 0.3 for an early metal's d and 0.7 for a metal's p."}, "notes": ["Our DFT code projects the states on free atoms' orbitals, made orthogonal by Löwdin's method, and our own script averages over energy, so counts and shares are approximate.", "A shell's centre is the mean energy of the middle 80% of its filled states, over all its element's atoms, and its marks are the means around their 10% and 90% points. Its count includes its share of the bonds, so a formally empty shell has one too.", "Energies are from the Fermi level, and states are counted down to −12 eV, or −17 for La 5d, Ge 4s, Ge 4p and Se 4p. A shell may have gaps between its marks, so its centre is a mean and needn't be a level. Weight in a distant band can pull a mark far out, and the centre too.", "Densities of states are of both spins, and are converged to about 5%, except beside narrow peaks and in dips. Those at the Fermi level are averaged over about 0.1 eV, so beside a steep edge they take in its tail.", "The rest of the states lies in shells that aren't named, such as most elements' outer s, or in no orbital, as between the atoms. Most metals' empty p shells aren't projected on, so their neighbours' counts and shares take in part of that weight.", "The d shell of La is wide enough to take in part of the neighbours' states, so its weight in the filled states and at the Fermi level can be too high.", "The f shell of La is empty in the free atom, so its count is mixed in from other states, and its weight in the filled states and at the Fermi level depends much on the projection.", "These states are calculated without spin–orbit coupling, which would split Se 4p."], "caution": "The crystal's structure or ground state is in some doubt; see the notes after the results.", "values": {"filled_shells": {"La 5d": {"electrons_per_atom": 2.1, "centre_eV": -2.58, "lower_mark_eV": null, "upper_mark_eV": -0.3}, "La 4f": {"electrons_per_atom": 0.2, "centre_eV": -2.1, "lower_mark_eV": -4.6, "upper_mark_eV": -0.1}, "Ge 4s": {"electrons_per_atom": 1.4, "centre_eV": -7.85, "lower_mark_eV": -8.0, "upper_mark_eV": -7.4}, "Ge 4p": {"electrons_per_atom": 3.0, "centre_eV": -1.71, "lower_mark_eV": -2.0, "upper_mark_eV": -1.0}, "Se 4p": {"electrons_per_atom": 4.4, "centre_eV": -4.37, "lower_mark_eV": -5.1, "upper_mark_eV": -3.7}}, "states_at_the_fermi_level_per_eV_per_atom": 0.57, "mean_states_per_eV_per_atom_in_ranges_from_the_fermi_level": {"−1.5 to 0 eV": 0.42, "−0.3 to 0 eV": 0.6, "0 to 0.3 eV": 0.77, "0 to 1.5 eV": 1.15}, "shares_at_the_fermi_level_percent": {"La 5d": 75, "La 4f": 12, "Se 4p": 3, "Ge 4p": 2, "the rest": 8}, "states_at_the_fermi_level_per_eV_per_atom_of_its_element": {"La 5d": 0.79, "La 4f": 0.12, "Ge 4s": 0.008, "Ge 4p": 0.098, "Se 4p": 0.053}}, "structure": {"cell": {"a": 4.292, "b": 14.027, "c": 21.628}, "sites": [["La", "4a", 0, 0, 0], ["La", "4c", 0, 0.1755, 0.25], ["La", "8f", 0, 0.2716, 0.5898], ["La", "8f", 0, 0.4431, 0.1679], ["Ge", "4c", 0, 0.8298, 0.25], ["Se", "8f", 0, 0.0855, 0.1262], ["Se", "8f", 0, 0.3606, 0.0393]], "relaxed_in": "r²SCAN+rVV10", "starting_structure": "a calculated one from the Alexandria database"}, "ground_state": {"method": "r²SCAN+rVV10", "program": "our DFT code", "energy_above_hull_meV_per_atom": 68, "magnetic_order": "ferromagnetic", "kind_of_order_is_decided_in_this_method": false}, "notes_on_the_results": {"notes": ["Part of La 5d lies far down, among the s bands, which pull its lower mark down to −7.6 eV, so that isn't given as a value.", "Within 1.5 eV of the Fermi level the density of states, per eV and atom and averaged over about 0.1 eV, is highest (3.74) at the upper end of that range. Within 1.5 eV of the Fermi level it is lowest (0.21) at −1.40 eV.", "The remaining notes are on the crystal's structure and ground state.", "DFT often gives a metal weak moments that the real one lacks, so this one's may not be real."]}, "run_times": {"this_property": ["Our DFT code, r²SCAN+rVV10 single point with density of states (22 atoms, 243 k-points, 768-point k-mesh for the density of states, spin-polarised): 12 min on 16 vCPUs (Intel Xeon)."]}}